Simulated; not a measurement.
{"film": "amorphous In–Ga–Zn oxide (In:Ga:Zn = 4:2:3)", "defect": "one added H", "method": "Plane-wave PAW DFT in VASP 6.6.1, with the potentials In_d, Ga_d_GW, Zn, O and H, at 450 eV, in a periodic amorphous cell of about 72 metal atoms, made self-consistent at the one k-point (¼, ¼, ¼). Each run begins with a rough one in PBEsol, which in a charged cell gives a BRMIX warning, as it starts from neutral atoms. Every run is a single point at a structure that r²SCAN relaxed in our DFT code, in a cell that a learned potential had quenched. A defect's structure is a minimum from a search about one site. It needn't be the lowest there, nor its charge the stable one. The cell has one defect for about 100 O, and a uniform background cancels any charge. Its O are matched to the perfect film's by the least movement, which also names any vacant site, and a distance from the defect is from the nearest of that site and its H. r²SCAN and LAK are meta-GGAs, and HSE06 is a screened hybrid. A shift is a core electron's binding energy, as XPS sees it, less its element's mean in the perfect cell. An initial-state shift has no hole, and is that of the depth of r²SCAN's 1s level, for the metals too. A shift with the hole comes from the cost in total energy of taking an electron from one atom's O 1s, In 3d, Ga 2p or Zn 2p shell and out of the cell, while the valence electrons relax, without spin, and the atoms and the other core electrons are held. That cost less the 1s level's depth is set against its mean over eight O, or two atoms of that metal, drawn at random from the perfect cell, and the difference is added to the initial-state shift. A defect's cell is aligned with the perfect one on the levels of the half of the atoms that lie furthest from the defect. The atoms described are any hydroxyl's O, the nearest metal to any H on metal and, where electrons are trapped, the nearby metal or pair of metals whose spheres gain most s electrons in r²SCAN. Beside an H, those must also match the metals that hold the electrons in our DFT code. If that leaves no O or no metal, the most changed one is added, which is that within 4 Å whose 1s level the defect moves most, up or down. In, Ga and Zn count as bonded to O within 2.65, 2.35 and 2.5 Å, and to H within 2.45, 2.2 and 2.25, and H to O within 1.3.", "film's_making": "The film is modelled by 6 cubic, periodic and stoichiometric cells of 168 atoms, with no surface and no hydrogen of their own. A learned potential cooled each from a melt, at 10 K/ps from 1,900 to 700 K, at no pressure. 2 more of this film's cells were dropped for beginning to crystallise. r²SCAN relaxed the cells to zero pressure, though a cube keeps a shear stress of about 1 GPa, and aged them: it put a vacancy (neutral, and +2) or a proton at each O, or a hydride beside each metal atom, relaxed, undid that and relaxed again, and kept any form that was over 0.04 eV lower with no O–O or metal–metal bond. A wider search can still find lower ones. A sputtered or ALD film isn't made so, and its structure may differ.", "known_errors": "An initial-state shift can have the wrong sign beside a defect: in our first 450 or so defects, r²SCAN's hole added 0.4 to 1.0 eV at a hydroxyl, and took 0.3 to 1.0 eV from a metal with trapped electrons, 0.2 ± 0.1 from a hydride's metal and 0.1 ± 0.2 from an O beside a vacancy. Beside a charged defect that was alone, with no free carriers, the shifts would be roughly 0.2 eV higher for each positive charge and lower for each negative one, which can be 100% of them, and that isn't added. The few drawn atoms leave the zero of the shifts with a hole unsure by about 0.04 eV, or 8% of a shift of 0.5 eV. In five defects' cells, a cutoff of 600 eV or four k-points moved r²SCAN's shifts by at most 0.01 eV, or 2% of their mean size. Between gases, such shifts were within about 5% of those of PySCF with all electrons, though each metal had only two or three gases. No larger cell was tried, and no second code has repeated a film.", "lab_check": "Against hydroxyls' measured O 1s shifts in eight crystalline hydroxides and oxyhydroxides, r²SCAN's were 14% (0.16 eV) off on average, mostly too small, which passes our bar of 25%. LAK's and HSE06's were 12% off. In amorphous InGaZnO₄, ZnGa₂O₄ and ZnAl₂O₄, seven separations of O 1s from a metal's line, less the same in that metal's own oxide, were 92% (0.23 eV) off in r²SCAN, which misses that bar, though the sources themselves scatter by 0.1 to 0.3 eV. The shifts of metal–metal bonds in GaSe and InSe had the right sign and were 33% too small, but are too few for a test. No shift at a vacancy or a hydride was checked.", "series": "XPS shifts: added H atoms in amorphous In–Ga–Zn oxide (In:Ga:Zn = 4:2:3)", "cell": {"name": "cell 6, site 136", "atoms_with_no_defect": "In32 Ga16 Zn24 O96", "side_Å": 13.03, "film's_density_g/cm³": 6.04}, "charge": "−1", "hydrogen_is": "a hydroxyl", "atoms_within_4_Å_of_the_defect_or_described_below,_by_their_numbers_in_this_cell,_xyz_in_Å": "H 168: 0.00 0.00 0.00; O 141: 0.57 -0.78 0.12; O 100: -1.65 1.67 0.07; Zn 59: 2.03 -0.18 1.33; In 0: -0.75 -2.29 1.11; O 106: -0.71 -0.60 -2.55; In 28: 1.19 -1.25 -2.19; In 31: -2.29 0.44 -1.60; O 98: 2.20 0.58 -1.82; O 136: -2.07 -2.15 -0.55; O 163: -1.95 -0.94 2.29; O 139: 1.04 -0.33 3.02; Ga 34: -0.72 -0.06 3.31; Ga 36: -2.43 1.96 1.72; Zn 57: -1.41 3.33 -1.07; O 151: -1.23 1.72 3.15; In 15: 2.00 2.62 -1.94; O 140: 3.11 1.31 2.10; O 122: 2.77 -2.46 -1.45; In 12: 0.59 -3.60 3.23", "about_this_form": ["In r²SCAN this form's highest filled level lies over the conduction edge or within 0.3 eV of it, so in a larger cell the band may take its electrons.", "Its H is bonded as at charge +1, and metals nearby trap the two further electrons. Except in Ga-rich films with no In, such forms nearly always lie over their site's form at +1 in HSE06, even with the Fermi level at the conduction edge.", "The film doesn't go back once this defect is undone, so its changes include a lasting rearrangement."], "atoms": [{"line": "O 1s of atom 141", "is": "a hydroxyl's O", "neighbours_(and_how_many_O_each_metal_has)": "Zn at 1.99 Å (4 O), In at 2.24 Å (4 O), In at 2.44 Å (6 O); H at 0.973 Å", "from_the_defect_Å": 0.97, "in_the_perfect_film": "Zn at 1.87 Å (4 O), In at 2.04 Å (5 O), In at 2.12 Å (5 O)", "moved_from_there_Å": 0.17, "initial-state_shift_in_r²SCAN_eV": 1.47, "of_which_the_change_from_the_perfect_film_eV": 1.82, "shift_with_the_hole_eV": {"r²SCAN": 2.08, "LAK": 2.2, "HSE06": 2.09}}, {"line": "In 3d of atom 12", "is": "a metal with a share of the trapped electrons", "neighbours": "O at 2.08, 2.15 and 2.16 Å; nearest metal In at 2.83 Å", "from_the_defect_Å": 4.87, "in_the_perfect_film": "O at 2.05, 2.11, 2.11, 2.16 and 2.35 Å; nearest metal Zn at 3.26 Å", "moved_from_there_Å": 0.34, "s_electrons_gained_in_r²SCAN": 0.18, "initial-state_shift_in_r²SCAN_eV": 0.14, "of_which_the_change_from_the_perfect_film_eV": 0.0, "shift_with_the_hole_eV": {"r²SCAN": -0.46, "LAK": -0.5, "HSE06": -0.52}}, {"line": "In 3d of atom 0", "is": "a metal with a share of the trapped electrons", "neighbours": "O at 2.10, 2.13, 2.16 and 2.24 Å; nearest metal In at 2.83 Å", "from_the_defect_Å": 2.65, "in_the_perfect_film": "O at 2.04, 2.06, 2.15, 2.17 and 2.17 Å; nearest metal Ga at 2.87 Å", "moved_from_there_Å": 0.35, "s_electrons_gained_in_r²SCAN": 0.08, "initial-state_shift_in_r²SCAN_eV": 0.36, "of_which_the_change_from_the_perfect_film_eV": 0.56, "shift_with_the_hole_eV": {"r²SCAN": -0.1, "LAK": -0.15, "HSE06": -0.16}}], "other_atoms_within_4_Å": {"columns": "the atom (and its neighbours), its distance from the defect in Å, its initial-state shift in r²SCAN, and the change in that from the perfect film, in eV", "rows": ["O 100 (InGaZn) 2.35 0.59 0.23", "Zn 59 (4 O) 2.43 0.38 -0.14", "O 106 (In3) 2.72 -0.02 0.03", "In 28 (6 O, was 5 O) 2.79 0.28 0.10", "In 31 (5 O) 2.83 0.32 0.07", "O 98 (In3, was In3Zn) 2.91 -0.11 -0.44", "O 136 (InGaZn) 3.03 0.27 0.11", "O 163 (In2Ga) 3.15 0.14 0.09", "O 139 (InGaZn, was In2Ga) 3.21 0.04 0.24", "Ga 34 (4 O) 3.39 0.19 0.02", "Ga 36 (4 O) 3.57 0.34 0.23", "Zn 57 (4 O) 3.77 0.36 0.09", "O 151 (Ga3, was Ga3Zn) 3.80 0.59 0.36", "In 15 (5 O) 3.83 0.17 -0.14", "O 140 (In3Zn) 3.97 0.23 -0.27", "O 122 (In2GaZn) 3.97 0.18 -0.01"]}, "initial-state_shifts_in_r²SCAN_of_the_cell's_95_O_other_than_a_hydroxyl's": {"mean_change_from_the_perfect_film_of_the_9_within_4_Å_eV": 0.04, "greatest_eV": {"here": 0.76, "at_the_same_sites_in_the_perfect_film": 0.78}, "number_over_+0.8_eV": {"here": 0, "at_the_same_sites_in_the_perfect_film": 0}}, "rough_addition_to_the_shifts_beside_the_defect_if_it_were_alone,_with_no_background_or_free_carriers,_as_a_point_charge_in_the_film's_calculated_static_permittivity_eV": -0.2, "mean_seconds_for_one_hole_on_16_vCPUs,_with_the_last_two_starting_from_r²SCAN's_orbitals": {"the start in PBEsol": 306, "r²SCAN": 486, "LAK": 655, "HSE06": 2762}, "run_times": ["r²SCAN ground state, with core levels and field gradients, in VASP, 2 runs (168 to 169 atoms): 496 to 593 s each on 16 vCPUs (AMD EPYC, Intel Xeon).", "single points with a core hole in r²SCAN, then LAK, then HSE06, in VASP, 3 runs (169 atoms): 3,511 to 5,475 s each on 16 vCPUs (AMD EPYC, Intel Xeon).", "LAK ground state, with core levels and field gradients, in VASP (169 atoms): 1,087 s on 16 vCPUs (AMD EPYC).", "HSE06 ground state, with core levels and field gradients, in VASP (169 atoms): 3,209 s on 16 vCPUs (AMD EPYC)."]}